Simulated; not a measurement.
{"material": "amorphous SiO₂/largely crystalline HfO₂ with an oxide layer of 50% Sr and 50% Zr", "family": "dipole layers between amorphous silica and largely crystalline hafnia", "design": {"dopant": "Zr", "codopant": "Sr", "share": 50}, "added_cations_1e14_per_cm2": {"Sr": 3.63, "Zr": 3.63}, "method": "Learned potentials made this structure. NEP89 quenched the two films, and PET-MAD relaxed them, and then, with every mass set to 25 u, melted the middle of the stack at 5000 K, held it at 3200 K for 4.5 ps, cooled it to 1400 K in 9 ps and then to 100 K, and relaxed it. r²SCAN at 500 eV (PAW, Γ point, dipole correction) then relaxed it for up to 12 steps, towards 0.12 eV/Å. Atoms tagged 0 stayed where the potentials put them, and those tagged 2 moved as one body. The undoped stacks' and crystalline oxides' values were calculated beforehand in the DFT code, with the same PAW files. A threshold shift is the vacuum step of a blank, which is the same stack with a layer of HfO₂, less this stack's.", "check_against_measurements": "This method missed its check: for six elements, differences between mean shifts were 0.32 V off, where 0.25 was allowed and predicting no change gives 0.44. That supports a large change's direction, and not its size. The other quantities are unchecked. Measured with Sr alone, in other stacks: the most negative of five caps of unknown dose (Kirsch et al., Applied Physics Letters, 2008), whose shifts were 0.25 to 0.6 V in size (Sivasubramani et al., VLSI Symposium 2007). No measured shift was compared for Zr.", "limits": "There is no silicon channel, gate metal or fixed charge, and the layer was put at the interface by hand. The potentials have no explicit long-range electrostatics. PET-MAD's energies favour large dipoles more than r²SCAN's do, so it probably exaggerates differences between layers. The slab's free faces can set its gap. The melt's height is fixed by an assumed volume for each oxide, which the added thickness mostly repeats.", "note": "This is one small glass. Its step scatters from glass to glass by 0.6 to 1.2 V, depending on the layer, so only the mean of many is a prediction. A state's shares are as the DFT code divides it among the atoms, and another division would give other shares.", "zero_of_the_shifts": "The blank only adds HfO₂ to HfO₂, which should shift nothing, yet its vacuum step lies 0.26 ± 0.05 V from that of the stack with no layer, for an unknown cause. So the zero of these shifts is unsure by about that much, and those from the blank were mostly more negative than the measured ones.", "threshold_shift_of_all_cells_V": {"mean": -0.602, "standard_error": 0.078, "cells": 128, "mean_from_the_stack_with_no_layer": -0.338}, "r2SCAN": {"vacuum_step_hafnia_less_silica_eV": -0.963, "slab_gap_eV": 4.15, "highest_filled_state_shares": {"O": 0.95, "Si": 0.0, "Hf": 0.04, "Sr": 0.0, "Zr": 0.0}, "lowest_empty_state_shares": {"O": 0.39, "Si": 0.0, "Hf": 0.61, "Sr": 0.0, "Zr": 0.0}, "threshold_shift_V": -0.813, "largest_force_left_eV_per_angstrom": 0.101, "dopants": {"Sr": {"effective_coordination_number": 5.19, "oxygen_bond_angstrom": 2.57, "share_of_its_oxygens_on_Si": 0.5, "share_of_its_oxygens_on_Hf": 0.6}, "Zr": {"effective_coordination_number": 5.31, "oxygen_bond_angstrom": 2.088, "share_of_its_oxygens_on_Si": 0.48, "share_of_its_oxygens_on_Hf": 0.52}}, "Si_O_Si_bridges": 39, "oxygens_on_one_Si": 18, "O_O_bonds": 0}, "structure_from_the_learned_potentials": {"cell_angstrom": [10.5, 10.5, 30.0], "elements": "O O Si O Si Si Si O O O O Si O O O O O O O Si O Si O Si O Si Si O O Si O Si O O O O O Si O O Si O Si Si O O Si O O O O Si Si O O O Si O Si O O O O O O O O Si O Si Si O O O O O Hf O O Hf Hf Hf O O Hf O O O O O Hf O O Hf Hf Hf Hf O O O O O Hf O Hf O O O Hf O O O O O O O Hf Hf Hf Hf Hf O Hf Hf O O O O O O Hf O O Hf O O O Hf O O Hf O O O O O O O O Sr O Sr O O O Zr Zr Sr Zr O O Sr Zr O", "tags": "10101110010010010110101010010010010000111011101000000100111001110110001011212111111121122221121212111121122121122222111111212111111121111221111111111111111111111111", "positions_angstrom": [[4.129, 1.643, 10.261], [4.858, 1.587, 7.879], [4.01, 7.576, 10.351], [4.294, 5.002, 6.957], [9.597, 3.102, 12.544], [5.935, 5.527, 10.325], [5.512, 10.317, 15.89], [9.667, 4.363, 6.362], [8.791, 8.791, 8.505], [0.379, 3.944, 13.091], [9.619, 6.216, 8.025], [8.195, 3.984, 6.982], [2.659, 7.83, 11.207], [8.882, 0.385, 5.41], [7.023, 5.058, 6.626], [8.186, 3.164, 13.321], [2.601, 3.229, 6.146], [5.592, 3.982, 10.384], [10.174, 1.567, 12.937], [2.325, 1.642, 6.247], [5.227, 2.411, 12.421], [7.65, 1.052, 6.256], [10.034, 3.356, 15.627], [9.894, 7.629, 8.761], [1.26, 2.402, 18.011], [5.708, 5.776, 7.214], [1.197, 8.036, 6.486], [7.678, 8.61, 11.607], [0.794, 8.129, 8.083], [0.125, 5.529, 6.931], [5.841, 7.669, 13.215], [8.999, 10.402, 8.511], [2.305, 1.253, 7.85], [0.851, 8.066, 13.068], [0.942, 1.291, 5.504], [7.701, 0.554, 7.808], [5.988, 5.991, 8.802], [3.509, 1.893, 8.756], [5.86, 10.281, 12.595], [5.174, 8.627, 10.727], [2.444, 8.211, 12.815], [0.524, 9.231, 5.633], [6.089, 8.79, 12.076], [5.502, 2.449, 10.853], [9.284, 3.271, 10.934], [8.339, 3.732, 8.579], [10.078, 7.526, 13.914], [3.242, 3.494, 8.766], [4.696, 9.592, 7.322], [5.389, 7.23, 6.552], [7.774, 2.646, 6.203], [4.857, 0.524, 6.621], [4.173, 8.086, 7.23], [7.3, 6.045, 11.042], [3.883, 7.493, 8.724], [3.593, 0.827, 5.638], [8.42, 2.504, 9.809], [4.603, 8.973, 15.697], [8.439, 7.16, 11.435], [1.544, 5.079, 7.591], [6.196, 0.616, 5.723], [2.113, 1.213, 15.784], [6.954, 1.943, 10.32], [9.664, 7.316, 10.351], [0.556, 6.672, 5.865], [9.171, 1.0, 9.72], [9.09, 6.746, 12.859], [10.387, 0.167, 5.99], [2.803, 8.039, 6.369], [2.924, 4.26, 7.361], [2.471, 1.496, 17.318], [10.269, 0.291, 7.601], [4.977, 2.863, 21.432], [8.405, 1.153, 21.778], [6.069, 4.583, 22.766], [3.145, 1.15, 20.091], [1.795, 6.329, 23.743], [5.032, 6.33, 21.291], [1.758, 5.67, 17.774], [1.609, 6.058, 19.843], [0.36, 5.052, 16.374], [9.248, 2.288, 17.209], [4.965, 1.045, 14.994], [8.463, 7.893, 21.767], [9.48, 1.081, 23.52], [9.322, 2.564, 19.259], [10.332, 9.427, 19.887], [6.068, 1.082, 22.773], [8.266, 2.83, 23.867], [3.124, 8.081, 23.704], [6.957, 6.335, 22.148], [7.284, 2.643, 17.04], [7.325, 8.52, 17.954], [1.795, 9.826, 23.746], [4.069, 8.025, 21.883], [6.958, 2.832, 22.148], [1.72, 2.808, 20.008], [8.264, 6.325, 23.863], [3.043, 4.504, 19.98], [10.125, 6.465, 19.711], [7.065, 3.55, 19.998], [4.977, 8.056, 19.014], [9.482, 4.581, 23.508], [9.714, 0.829, 15.754], [5.908, 2.652, 18.496], [3.12, 1.079, 23.694], [0.043, 2.823, 22.804], [2.242, 8.014, 19.65], [6.958, 9.833, 22.151], [8.475, 4.675, 21.766], [2.543, 6.382, 21.822], [8.263, 9.827, 23.874], [0.042, 6.328, 22.807], [0.042, 9.827, 22.816], [6.067, 8.083, 22.775], [0.755, 4.576, 24.58], [4.047, 4.589, 21.859], [4.107, 1.104, 21.857], [5.996, 9.758, 19.038], [8.93, 4.598, 19.69], [4.977, 7.096, 14.925], [9.909, 8.235, 17.518], [9.48, 8.081, 23.516], [8.929, 8.006, 19.316], [3.122, 4.583, 23.692], [0.645, 1.149, 20.568], [8.754, 0.402, 18.052], [2.622, 9.726, 21.858], [5.415, 4.651, 17.948], [4.088, 6.638, 16.865], [6.032, 6.674, 18.0], [5.057, 9.739, 21.168], [0.754, 1.081, 24.59], [9.254, 0.681, 19.984], [6.608, 6.604, 16.054], [2.996, 9.697, 13.062], [0.46, 4.306, 20.324], [1.794, 2.828, 23.741], [0.753, 8.075, 24.588], [7.698, 9.645, 20.239], [1.807, 10.0, 19.951], [9.336, 4.6, 17.666], [7.509, 6.322, 19.536], [2.564, 2.846, 21.929], [7.056, 10.031, 15.506], [4.638, 4.944, 14.959], [9.33, 8.792, 14.562], [6.1, 1.16, 19.777], [2.015, 4.158, 15.538], [7.118, 4.282, 15.091], [4.548, 6.145, 10.945], [2.315, 8.264, 17.012], [2.348, 10.482, 18.014], [3.795, 2.532, 17.565], [5.447, 0.319, 17.437], [8.84, 9.542, 16.425], [4.08, 0.904, 13.25], [8.076, 0.505, 13.439], [0.882, 2.191, 14.465], [0.045, 6.508, 15.1], [3.141, 7.102, 13.804], [2.856, 4.622, 13.069], [3.642, 4.667, 16.728], [2.58, 2.216, 13.33]]}, "structure_after_r2SCAN": {"cell_angstrom": [10.5, 10.5, 30.0], "elements": "O O Si O Si Si Si O O O O Si O O O O O O O Si O Si O Si O Si Si O O Si O Si O O O O O Si O O Si O Si Si O O Si O O O O Si Si O O O Si O Si O O O O O O O O Si O Si Si O O O O O Hf O O Hf Hf Hf O O Hf O O O O O Hf O O Hf Hf Hf Hf O O O O O Hf O Hf O O O Hf O O O O O O O Hf Hf Hf Hf Hf O Hf Hf O O O O O O Hf O O Hf O O O Hf O O Hf O O O O O O O O Sr O Sr O O O Zr Zr Sr Zr O O Sr Zr O", "tags": "10101110010010010110101010010010010000111011101000000100111001110110001011212111111121122221121212111121122121122222111111212111111121111221111111111111111111111111", "positions_angstrom": [[4.152, 1.652, 10.262], [4.858, 1.587, 7.879], [4.03, 7.597, 10.337], [4.294, 5.002, 6.957], [9.614, 3.273, 12.445], [5.949, 5.534, 10.318], [5.511, 10.52, 15.733], [9.667, 4.363, 6.362], [8.791, 8.791, 8.505], [0.375, 4.148, 12.964], [9.619, 6.216, 8.025], [8.195, 3.984, 6.982], [2.676, 7.855, 11.175], [8.882, 0.385, 5.41], [7.023, 5.058, 6.626], [8.177, 3.333, 13.167], [2.601, 3.229, 6.146], [5.601, 3.989, 10.296], [10.193, 1.749, 12.843], [2.325, 1.642, 6.247], [5.313, 2.505, 12.391], [7.65, 1.052, 6.256], [10.015, 3.529, 15.43], [9.894, 7.629, 8.761], [1.252, 2.547, 17.752], [5.708, 5.776, 7.214], [1.197, 8.036, 6.486], [7.662, 8.665, 11.499], [0.794, 8.129, 8.083], [0.125, 5.529, 6.931], [5.81, 7.767, 13.107], [8.999, 10.402, 8.511], [2.305, 1.253, 7.85], [0.79, 8.26, 12.887], [0.942, 1.291, 5.504], [7.701, 0.554, 7.808], [5.988, 5.991, 8.802], [3.509, 1.893, 8.756], [5.835, 10.381, 12.478], [5.179, 8.678, 10.632], [2.397, 8.379, 12.728], [0.524, 9.231, 5.633], [6.083, 8.89, 11.98], [5.539, 2.478, 10.823], [9.347, 3.344, 10.831], [8.339, 3.732, 8.579], [10.062, 7.715, 13.789], [3.242, 3.494, 8.766], [4.696, 9.592, 7.322], [5.389, 7.23, 6.552], [7.774, 2.646, 6.203], [4.857, 0.524, 6.621], [4.173, 8.086, 7.23], [7.309, 6.06, 11.029], [3.883, 7.493, 8.724], [3.593, 0.827, 5.638], [8.453, 2.521, 9.784], [4.605, 9.177, 15.556], [8.418, 7.212, 11.397], [1.544, 5.079, 7.591], [6.196, 0.616, 5.723], [2.205, 1.322, 15.546], [7.001, 1.961, 10.327], [9.671, 7.321, 10.343], [0.556, 6.672, 5.865], [9.19, 1.009, 9.709], [9.059, 6.84, 12.834], [10.387, 0.167, 5.99], [2.803, 8.039, 6.369], [2.924, 4.26, 7.361], [2.488, 1.644, 17.093], [10.269, 0.291, 7.601], [4.989, 3.053, 21.154], [8.417, 1.339, 21.544], [6.081, 4.767, 22.517], [3.166, 1.333, 19.836], [1.806, 6.514, 23.494], [5.036, 6.502, 21.065], [1.744, 5.826, 17.556], [1.61, 6.243, 19.628], [0.345, 5.22, 16.173], [9.248, 2.468, 17.012], [4.966, 1.248, 14.844], [8.492, 8.077, 21.524], [9.491, 1.265, 23.272], [9.384, 2.756, 19.047], [10.326, 9.611, 19.677], [6.079, 1.267, 22.524], [8.277, 3.015, 23.618], [3.136, 8.265, 23.455], [6.969, 6.52, 21.899], [7.282, 2.827, 16.847], [7.321, 8.682, 17.766], [1.806, 10.011, 23.497], [4.09, 8.211, 21.629], [6.969, 3.016, 21.899], [1.721, 2.982, 19.764], [8.275, 6.509, 23.614], [3.052, 4.682, 19.712], [10.129, 6.644, 19.488], [7.105, 3.721, 19.768], [5.014, 8.231, 18.93], [9.493, 4.766, 23.259], [9.787, 0.998, 15.601], [5.909, 2.808, 18.303], [3.132, 1.263, 23.445], [0.054, 3.007, 22.555], [2.218, 8.189, 19.385], [6.969, 10.017, 21.902], [8.488, 4.847, 21.532], [2.55, 6.566, 21.57], [8.274, 10.011, 23.625], [0.054, 6.513, 22.558], [0.053, 10.011, 22.567], [6.078, 8.267, 22.526], [0.766, 4.76, 24.332], [4.055, 4.768, 21.614], [4.116, 1.299, 21.613], [6.013, 9.941, 18.845], [8.957, 4.779, 19.48], [4.957, 7.273, 14.844], [9.921, 8.443, 17.323], [9.491, 8.265, 23.267], [8.936, 8.187, 19.128], [3.134, 4.767, 23.444], [0.663, 1.326, 20.338], [8.726, 0.594, 17.854], [2.632, 9.902, 21.61], [5.411, 4.808, 17.771], [4.08, 6.84, 16.781], [6.012, 6.838, 17.877], [5.071, 9.942, 20.94], [0.766, 1.265, 24.341], [9.262, 0.873, 19.765], [6.595, 6.769, 15.928], [2.931, 9.878, 12.888], [0.48, 4.492, 20.115], [1.805, 3.012, 23.492], [0.765, 8.26, 24.339], [7.72, 9.814, 20.023], [1.804, 10.166, 19.718], [9.321, 4.801, 17.453], [7.491, 6.502, 19.418], [2.578, 3.03, 21.678], [7.056, 10.251, 15.347], [4.574, 5.159, 14.842], [9.289, 8.982, 14.389], [6.207, 1.341, 19.598], [1.999, 4.287, 15.383], [7.053, 4.442, 14.913], [4.574, 6.17, 10.951], [2.188, 8.438, 16.709], [2.335, 10.638, 17.784], [3.78, 2.705, 17.367], [5.44, 0.535, 17.278], [8.839, 9.734, 16.252], [4.029, 1.07, 13.134], [8.03, 0.728, 13.275], [0.918, 2.366, 14.345], [0.127, 6.76, 14.978], [3.052, 7.352, 13.822], [2.779, 4.868, 12.964], [3.601, 4.854, 16.629], [2.586, 2.434, 13.134]]}, "run_times": ["melt and quench of 2 cells with the learned potential PET-MAD, 64 runs (164 atoms): 3,184 to 4,962 s each on 4 vCPUs (AMD EPYC, Intel Xeon).", "r²SCAN relaxation, 128 runs (164 atoms): 120 to 1,260 s each on 16 vCPUs (AMD EPYC, Intel Xeon).", "HSE06 single point, 4 runs (164 atoms): 461 to 1,024 s each on 16 vCPUs (AMD EPYC, Intel Xeon)."]}